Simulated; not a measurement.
{"material": "amorphous Ti₄₄Si₃₃Ta₂₃ oxide", "nominal_atomic_percent": {"O": 67.9, "Si": 10.59, "Ta": 7.38, "Ti": 14.13}, "how_its_cells_were_made": "The learned potential PET-MAD-S 1.6 cooled 6 melts of about 100 atoms (starting temperature 3600 to 4300 K) at 80 to 94 K/ps, with its pressure corrected to DFT's, to 45% of their starting temperature, and then to 300 K in a few ps. VASP, in r²SCAN+rVV10 without spin, then relaxed each glass's atoms and volume at 0 K. Springs kept the hot anions from pairing. So fast a quench leaves more disorder than a real glass has, and the composition may really crystallise or unmix.", "cell": "Number 5 of 6. One cell's values scatter about the glass's.", "atoms_in_the_cell": {"O": 68, "Si": 10, "Ta": 8, "Ti": 14}, "structure": {"method": "A learned potential's quench, last relaxed in r²SCAN+rVV10 by our DFT code.", "cubic_cell_side_angstrom": 10.859, "positions_angstrom": {"O": [[8.46, 4.43, 4.55], [6.18, 10.05, 7.45], [2.26, 1.86, 2.9], [9.19, 1.41, 5.11], [4.09, 0.84, 6.93], [4.03, 9.07, 10.68], [10.66, 6.49, 0.28], [4.65, 8.67, 2.54], [7.82, 1.52, 7.58], [2.35, 6.58, 10.42], [10.78, 3.39, 2.96], [0.42, 0.91, 7.23], [2.28, 4.46, 4.29], [0.6, 9.15, 7.11], [0.42, 6.83, 8.55], [2.56, 10.29, 1.5], [10.71, 6.96, 5.73], [6.5, 9.06, 0.78], [9.44, 9.32, 4.09], [7.9, 7.32, 4.72], [2.55, 2.28, 8.29], [7.78, 8.82, 9.33], [1.87, 1.73, 0.14], [2.78, 6.7, 5.5], [8.33, 7.17, 7.29], [5.44, 7.48, 8.51], [5.55, 6.67, 4.41], [10.83, 0.5, 1.98], [2.24, 4.3, 1.51], [2.27, 8.62, 3.93], [2.84, 7.79, 8.06], [1.31, 10.3, 9.39], [0.8, 4.53, 9.66], [8.55, 4.09, 7.37], [6.75, 5.1, 9.18], [7.02, 0.43, 9.92], [8.82, 8.09, 1.53], [9.62, 10.45, 8.66], [6.65, 6.34, 1.99], [7.78, 2.06, 1.33], [5.28, 2.61, 8.51], [5.18, 4.11, 0.73], [9.2, 5.95, 2.98], [2.12, 2.19, 5.48], [8.49, 9.76, 6.34], [3.98, 0.59, 9.63], [6.46, 0.13, 4.85], [4.54, 2.38, 4.4], [3.53, 4.47, 9.45], [4.82, 6.45, 10.85], [3.42, 0.09, 4.32], [0.74, 5.95, 3.02], [4.45, 8.77, 5.55], [4.33, 4.48, 5.94], [8.12, 2.87, 9.78], [6.07, 4.31, 3.81], [10.52, 3.5, 5.57], [8.74, 10.09, 0.46], [7.99, 10.74, 2.73], [0.72, 0.15, 4.49], [3.4, 6.25, 2.69], [6.57, 3.17, 6.1], [8.17, 4.52, 0.87], [0.29, 8.69, 2.24], [10.23, 2.79, 0.5], [7.67, 6.94, 10.55], [1.91, 5.02, 6.99], [5.25, 0.17, 1.37]], "Si": [[4.92, 9.43, 1.15], [8.67, 3.06, 0.42], [2.87, 5.08, 5.67], [3.1, 1.69, 4.29], [0.28, 10.43, 8.14], [5.39, 3.57, 5.07], [2.18, 5.23, 2.84], [4.03, 1.58, 8.37], [0.84, 6.14, 9.97], [7.95, 8.55, 0.13]], "Ta": [[1.29, 7.4, 6.98], [7.2, 5.87, 3.7], [6.56, 5.38, 0.32], [7.1, 3.18, 8.27], [7.12, 0.36, 0.94], [5.12, 10.42, 6.0], [4.02, 7.67, 4.01], [0.79, 2.13, 1.63]], "Ti": [[3.63, 5.02, 0.32], [7.2, 7.08, 8.65], [10.36, 7.06, 1.96], [2.09, 3.96, 8.54], [3.93, 7.61, 9.52], [8.3, 10.71, 4.71], [9.63, 9.81, 2.23], [0.4, 1.54, 5.55], [1.91, 10.18, 3.26], [8.66, 3.15, 5.86], [9.1, 8.03, 5.81], [2.53, 0.06, 10.61], [10.33, 4.7, 4.02], [7.82, 10.62, 8.32]]}}, "density": {"method": "The volume that VASP's r²SCAN+rVV10 gave after the learned potential's quench.", "known_error": "It was 4% from the measured density (root mean square) in 45 oxide glasses and dense films.", "g_per_cm3": 4.52}, "thermal_conductivity": {"method": "Calculated by the harmonic theory of Allen and Feldman, in r²SCAN+rVV10 without spin, by our plane-wave PAW DFT code. That relaxed the cell's atoms again at its volume, to 0.003 eV/Å, and found its force constants by perturbation theory, at 500 eV and Γ. They were interpolated to 4×4×4 wavevectors, with the long-ranged forces of the Born charges. A mode's diffusivity sums its couplings to the others by the heat flux, and we gave that sum's delta function a Gaussian's standard deviation of 1.3 meV, which is four spacings of the lower half of the modes. The modes have Bose–Einstein statistics, and the structure is frozen at every temperature. Anharmonicity, the long free paths of sound waves, any electrons' heat and a film's interfaces are left out.", "known_error": "It usually reads low, and it failed its check on films. For about 55 bulk oxide glasses at room temperature, it gave a median 0.8 of the measured value, and 0.65 to 1.1 for eight in ten. About a quarter of those were measured as diffusivities, which we multiplied by our own heat capacities. For 19 oxide and nitride films the median was 0.8 too, but that range was 0.5 to 1.6, and it predicted the changes between one laboratory's films no better than assuming none. In–Zn and In–Ga–Zn oxides read 0.45 to 0.75, and no oxide of Hf or Zr could be checked. Other temperatures are nearly unchecked, and the cold values can be much lower still, as Si₃N₄'s was at 100 K.", "cautions": ["Some of these results are doubtful; see the notes after them."], "at_300_k_w_per_m_k": 0.86, "along_x_y_and_z_at_300_k_w_per_m_k": [0.883, 0.812, 0.886], "by_temperature_w_per_m_k": {"100 K": 0.433, "150 K": 0.589, "200 K": 0.705, "250 K": 0.793, "300 K": 0.86, "400 K": 0.952, "500 K": 1.01, "600 K": 1.04}, "notes_on_the_results": {"cautions": ["In this cell, some interpolated modes away from Γ are imaginary, and are left out."]}}, "dielectric_response": {"method": "Perturbation theory in r²SCAN+rVV10 by our DFT code, on a shifted 2×2×2 mesh, with the ions' part from the harmonic modes at Γ. One soft mode can dominate that part in a cell.", "known_error": "These weren't themselves checked against measurements. In 356 oxide cells both constants were a median 2% above those of a method in VASP, whose static constant erred by about 25% against measured oxides. That one was 1.6 to 1.8 times too high for five of nine films with much La or Zr, and only 0.4 to 0.6 of the four highest measured constants, those of Nb₂O₅, SrTa₂O₆, LaLuO₃ and a bismuth borate.", "electronic_dielectric_constant": 4.0, "static_dielectric_constant": 19.1, "mean_born_charges_e": {"O": -2.28, "Si": 3.87, "Ta": 6.26, "Ti": 4.76}}, "run_times": ["r²SCAN+rVV10 relaxation, perturbation theory with a field and Allen–Feldman sums in our DFT code (100 atoms): 564 s on 16 vCPUs (AMD EPYC)."]}